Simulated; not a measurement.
{"formula": "TaMnRuSn", "space_group": "F-43m", "property": "Mössbauer parameters", "of": {"nucleus": "119Sn"}, "method": {"name": "r²SCAN", "program": "dft", "known_error": "In our tests its isomer shifts missed 27 measured ones by 0.12 mm/s on average, and its splittings were typically a quarter off, and too large for tin(II)."}, "notes": ["The parameters are for atoms at rest. Velocities are for the γ ray of 23.87 keV.", "The isomer shift is against CaSnO₃ or SnO₂, from the density at the nucleus by a straight line that is fitted to the measured shifts of 27 sites. How well it ranks similar crystals hasn't been tested.", "The values leave out spin–orbit coupling.", "The remaining notes are on the crystal's structure and ground state.", "In an intermetallic compound, boride, carbide or silicide of a transition metal, the gap in r²SCAN can be too wide as well as too narrow."], "values": {"sites": {"Sn": {"isomer_shift_mm_per_s": 1.12, "quadrupole_splitting_mm_per_s": 0}}}, "structure": {"cell": {"a": 6.237}, "sites": [["Ta", "4a", 0, 0, 0], ["Mn", "4c", 0.25, 0.25, 0.25], ["Ru", "4d", 0.75, 0.75, 0.75], ["Sn", "4b", 0.5, 0.5, 0.5]], "relaxed_in": "r²SCAN", "starting_structure": "a calculated one from the Open Quantum Materials Database"}, "ground_state": {"method": "r²SCAN", "program": "dft", "energy_above_hull_meV_per_atom": 93, "magnetic_order": "none"}, "notes_on_the_results": {"notes": ["By Löwdin's projections, Sn's valence shell holds 1.23 s and 3.01 p electrons. These counts move charge from anions to cations, so they compare only between sites with like neighbours, and to about 0.03 electron. In a few test crystals an s electron was worth about +3.6 mm/s of shift, and a p electron −0.4."]}, "run_times": {"this_property": ["r²SCAN single point with electric field gradients (4 atoms, 9×9×9 k-mesh): 6 s on 4 vCPUs (AMD EPYC).", "r²SCAN single point (4 atoms, 9×9×9 k-mesh): 6 s on 4 vCPUs (AMD EPYC).", "Together these used 48 vCPU-seconds."]}}